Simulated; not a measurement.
{"formula": "Cs5TlF6", "space_group": "C2/m", "property": "Bader charges", "method": {"name": "r²SCAN, with Bader's analysis of the density", "program": "our DFT code", "known_error": "In our tests on over 100 crystals, our DFT code's and VASP's mean charges of an element differed by 0.01 e in the median, and by about 0.3 e at most, in perchlorates, where our DFT code's match a calculation with all the electrons."}, "notes": ["A Bader charge is not an oxidation state: in a salt it's usually smaller, and in an alloy it also counts how the atoms share the space.", "Our own script averages the atoms' charges, and gives any maximum of the density on a bond between two like atoms of a non-metal or metalloid to those atoms.", "The values leave out spin–orbit coupling.", "The remaining notes are on the crystal's structure and ground state.", "Without spin–orbit coupling, the gap in r²SCAN of a halide of Tl or Pb is typically about 10% too narrow.", "With spin–orbit coupling a gap in r²SCAN is usually too narrow, so it needn't be nearer the real one than the gap without."], "values": {"mean_charges_e": {"Cs": 0.89, "Tl": 0.82, "F": -0.88}, "mean_basin_volumes_Å3": {"Cs": 35.4, "Tl": 31.5, "F": 17.5}}, "structure": {"cell": {"a": 7.276, "b": 12.599, "c": 7.264, "beta": 109.51}, "sites": [["Cs", "2a", 0, 0, 0], ["Cs", "4g", 0, 0.3336, 0], ["Cs", "4h", 0, 0.1668, 0.5], ["Tl", "2d", 0, 0.5, 0.5], ["F", "4i", 0.2625, 0, 0.7431], ["F", "8j", 0.2403, 0.3407, 0.743]], "relaxed_in": "r²SCAN", "starting_structure": "a calculated one from the Alexandria database"}, "ground_state": {"method": "r²SCAN", "program": "our DFT code", "energy_above_hull_meV_per_atom": 19, "magnetic_order": "none"}, "run_times": {"this_property": ["Our DFT code, r²SCAN single point with Bader charges (12 atoms, 5×5×5 k-mesh): 27 s on 4 vCPUs (Intel Xeon)."]}}